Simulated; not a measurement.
{"formula": "WNi6Ag", "space_group": "P4/mmm", "property": "relaxed structure and formation energy", "method": {"name": "r²SCAN", "program": "dft", "known_error": "On magnetic metals in our tests, it missed measured formation enthalpies by 0.08 eV per atom and volumes by 2% on average. Its competing phases and elements may have used any of our builds. Put on one zero, their energies agreed within 0.13 meV per atom in nine of ten, but about one magnetic run in fifty ended in another state."}, "notes": ["A learned potential took the relaxation's first steps, and DFT finished it. No distortion of lower symmetry was looked for, except any that an order of spins or orbitals brings, so the crystal may be unstable against one.", "The values with spin–orbit coupling rest on a further run, with no atom moved and the spins started along c. All the others leave it out.", "The hull is built from a list of measured and predicted phases of these elements, in the same method. Most of those were relaxed by a learned potential and then loosely by DFT, which in a few left the potential's cell as it was.", "In our tests the cohesive energies of 22 transition metals missed by 0.4 eV per atom on average, and a compound carries its elements' errors in proportion.", "The states at the Fermi level are averaged over about 0.1 eV.", "A label such as Ni1 counts that element's sites, in the structure's order.", "The formation energy is relative to bcc W, ferromagnetic fcc Ni and fcc Ag.", "Our list of phases has no other structure of this formula, so none was compared."], "caution": "Some of these results are doubtful; see the notes after them.", "values": {"formation_energy_eV_per_atom": 0.066, "energy_above_hull_meV_per_atom": 104, "cohesive_energy_eV_per_atom": 4.78, "band_gap_eV": 0.0, "states_at_fermi_level_per_eV_per_atom": 0.46, "unenhanced_sommerfeld_coefficient_mJ_per_K2_per_mol_of_atoms": 1.08, "density_g_per_cm3": 11.31, "volume_Å3_per_atom": 11.82, "magnetic_order": "antiferromagnetic", "kind_of_order_is_decided_in_this_method": false, "net_moment_μB_per_formula_unit": 0.0, "formation_energy_with_spin_orbit_eV_per_atom": 0.067, "band_gap_with_spin_orbit_eV": 0.0, "states_at_fermi_level_with_spin_orbit_per_eV_per_atom": 0.46, "dimensions_of_bonding": 3, "is_polar": false, "nearest_neighbours_Å": {"Ni–Ni": 2.5, "W–Ni": 2.5, "Ni–Ag": 2.56}, "neighbours": {"W": "12 Ni (8 at 2.50 and 4 at 2.56 Å) [cuboctahedron]", "Ni1": "8 Ni at 2.50 Å and 4 W at 2.56 Å [cuboctahedron]", "Ni2": "4 Ag at 2.56 Å and 8 Ni at 2.62 Å [cuboctahedron]", "Ni3": "2 W at 2.50 Å, 8 Ni (2 at 2.50, 4 at 2.56 and 2 at 2.62 Å) and 2 Ag at 2.62 Å [cuboctahedron]", "Ag": "12 Ni (4 at 2.56 and 8 at 2.62 Å) [cuboctahedron]"}, "shortest_distances_of_other_pairs_Å": {"W–Ag": 3.61, "W–W": 3.62, "Ag–Ag": 3.62}, "lowest_mixture_of_other_formulas": [{"formula": "WNi4", "space_group": "I4/m", "share_of_atoms": 0.625, "formation_energy_eV_per_atom": -0.061, "structure_is_from": "the Materials Project"}, {"formula": "Ni", "share_of_atoms": 0.25}, {"formula": "Ag", "share_of_atoms": 0.125}], "energy_above_that_mixture_meV_per_atom": 104}, "structure": {"cell": {"a": 3.62, "c": 7.212}, "sites": [["W", "1a", 0, 0, 0], ["Ni", "1c", 0.5, 0.5, 0], ["Ni", "1d", 0.5, 0.5, 0.5], ["Ni", "4i", 0, 0.5, 0.2381], ["Ag", "1b", 0, 0, 0.5]], "relaxed_in": "r²SCAN", "before_relaxation": {"source": "a guess, made by putting other elements into a known structure and scaling its cell", "space_group": "P4/mmm", "cell": {"a": 3.648, "c": 7.155}, "sites": [["W", "1a", 0, 0, 0], ["Ni", "1c", 0.5, 0.5, 0], ["Ni", "1d", 0.5, 0.5, 0.5], ["Ni", "4i", 0, 0.5, 0.2502], ["Ag", "1b", 0, 0, 0.5]]}}, "notes_on_the_results": {"notes": ["The magnetic order is undecided, since the lowest states are too close to rank with confidence. Only some starts reach its moments, and DFT often gives such a metal moments that the real one lacks, so this one's may not be real."]}, "run_times": {"relaxation_and_ground_state": ["The learned potential PET-OMat, first guess at the structure, which DFT may not use (8 atoms): 12 s on 4 vCPUs (Intel Xeon).", "r²SCAN single point, 17 runs: from 8 s (8 atoms, 384 k-points, light settings) to 44 s (8 atoms, 968 k-points, spin-polarised) on 4 vCPUs (AMD EPYC), summing to 6.5 min.", "r²SCAN single point, 4 runs (16 atoms, spin-polarised): from 18 s (250 k-points, light settings) to 27 s (192 k-points, light settings) on 16 vCPUs (AMD EPYC), summing to 93 s.", "r²SCAN relaxation (8 atoms, 384 k-points, 7 steps): 22 s on 4 vCPUs (AMD EPYC).", "r²SCAN single point with band energies (16 atoms, 490 k-points, bands at 138 k-points, spin-polarised): 41 s on 16 vCPUs (AMD EPYC).", "r²SCAN single point with density of states, 2 runs (16 atoms, 108 k-points, 864-point k-mesh for the density of states, spin-polarised): 24 s each on 16 vCPUs (AMD EPYC).", "r²SCAN+SOC single point with density of states (16 atoms, 108 k-points, 864-point k-mesh for the density of states): 94 s on 16 vCPUs (AMD EPYC).", "Together these used 1.7 vCPU-hours."]}}